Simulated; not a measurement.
{"formula": "ZnCr2O4", "space_group": "Fd-3m", "property": "the elastic constants, and the bulk, shear and Young's moduli", "method": {"name": "small strains, starting from the crystal as relaxed in revPBE", "program": "our DFT code", "run_in": "revPBE", "as_run": ["Our DFT code strained the relaxed crystal, in revPBE."], "in_general": "The cell is strained slightly along each independent direction, its atoms are relaxed, and the elastic constants are read from the stresses, in the ground state's own method and magnetic order. The moduli are Hill's means for a dense polycrystal at 0 K. They say how a perfect crystal gives at first, and nothing of when it yields or breaks. Our DFT code, VASP or ABINIT gives the forces and stresses, and our own scripts fit the constants to them. Outside our DFT code they also relax the atoms, and they correct VASP's stress for its cutoff."}, "notes": ["Our DFT code strained the relaxed crystal, in revPBE."], "values": {"bulk_modulus_in_GPa": 166, "shear_modulus_in_GPa": 66, "Young's_modulus_in_GPa": 174}, "structure": {"origin_choice": 2, "cell": {"a": 8.445}, "sites": [["Zn", "8a", 0.125, 0.125, 0.125], ["Cr", "16d", 0.5, 0.5, 0.5], ["O", "32e", 0.2618, 0.2618, 0.2618]], "relaxed_in": "revPBE", "starting_structure": "a measured one from the Crystallography Open Database"}, "notes_on_the_results": {"notes": ["Elastic constants in GPa (atoms relaxed under strains of about 1%, averaged over magnetic domains): C₁₁ = 238, C₁₂ = 130, C₄₄ = 74.8.", "A polycrystal, by Hill's mean: bulk modulus 166 GPa, shear modulus 65.6 GPa, Young's modulus 174 GPa, Poisson's ratio 0.33."]}, "run_times": {"this_calculation": ["Our DFT code, revPBE relaxation in a fixed cell for the elastic constants, 5 runs (28 atoms, 64 k-points, spin-polarised): from 41 s (3 steps) to 4.6 min (5 steps) on 16 vCPUs (Intel Xeon), summing to 10 min."]}}